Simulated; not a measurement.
{"formula": "ScZrFeSi2", "space_group": "C2/m", "property": "Bader charges", "method": {"name": "r²SCAN, with Bader's analysis of the density", "program": "our DFT code", "known_error": "In our tests on over 100 crystals, our DFT code's and VASP's mean charges of an element differed by 0.01 e in the median, and by about 0.3 e at most, in perchlorates, where our DFT code's match a calculation with all the electrons."}, "notes": ["Sites are numbered by element in the order of the structure's list, and are given only where an element's atoms differ by 0.05 e or more.", "A Bader charge is not an oxidation state: in a salt it's usually smaller, and in an alloy it also counts how the atoms share the space.", "Our own script averages the atoms' charges, and gives any maximum of the density on a bond between two like atoms of a non-metal or metalloid to those atoms.", "Electrons between the atoms, as in an electride, count as an atom's unless the density has a maximum there.", "The remaining notes are on the crystal's structure and ground state.", "r²SCAN puts the magnetic metals Cr, Fe and Co too low in energy beside many of their compounds, so one that has been made can seem unstable, most of all where that element is among its competing phases.", "r²SCAN can give a metal moments that are too large, or that the real one lacks, and can choose the wrong order."], "caution": "The crystal's structure or ground state is in some doubt; see the notes after the results.", "structure": {"cell": {"a": 9.93, "b": 3.915, "c": 9.53, "beta": 118.38}, "sites": [["Sc", "4i", 0.0013, 0, 0.1748], ["Zr", "4i", 0.1878, 0, 0.6033], ["Fe", "4i", 0.2782, 0, 0.1316], ["Si", "4i", 0.3567, 0, 0.9329], ["Si", "4i", 0.4866, 0, 0.6215]], "relaxed_in": "r²SCAN", "starting_structure": "a calculated one from the Open Quantum Materials Database"}, "values": {"mean_charges_e": {"Sc": 1.53, "Zr": 1.35, "Fe": -0.48, "Si": -1.2}, "charges_of_unlike_sites_e": {"Si1": -0.87, "Si2": -1.52}, "mean_basin_volumes_Å3": {"Sc": 10.7, "Zr": 16.0, "Fe": 14.7, "Si": 20.0}}, "ground_state": {"method": "r²SCAN", "program": "our DFT code", "energy_above_hull_meV_per_atom": 10, "magnetic_order": "antiferromagnetic"}, "notes_on_the_results": {"notes": ["The remaining notes are on the crystal's structure and ground state.", "In its magnetic order, a distortion strains the crystal by up to 0.3% and shifts atoms by up to 0.02 Å, which is averaged out in the structure that is given."]}, "run_times": {"this_property": ["Our DFT code, r²SCAN single point with Bader charges (20 atoms, 320 k-points, spin-polarised): 1.8 min on 16 vCPUs (AMD EPYC)."]}}